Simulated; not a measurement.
{"formula": "C9H15F6N3O3PRe", "space_group": "P2_1", "property": "electric field gradients and quadrupole couplings", "method": {"name": "r²SCAN+rVV10", "program": "dft", "known_error": "In our tests on 74 crystals, 83 quadrupole couplings of various elements lay typically 10% from the measured ones, and within 25% four times in five, though small ones can be far off."}, "notes": ["The gradients are for atoms at rest. Vzz is the tensor's principal value of largest size. A coupling is the size of eQVzz/h, for the isotope's tabulated quadrupole moment Q (Stone, IAEA, INDC(NDS)-0833, 2021). A site's number counts its element's sites in the structure's order. The gradients are calculated with harder PAW data than usual, which can change the gradients at elements other than Re by about a tenth.", "Spin–orbit coupling is left out, which can move the gradients at and beside Re. In our tests it moved some heavy elements' by next to nothing, and Bi's in Bi₂Se₃ by over half.", "Our tests had no ²H, and no ¹⁴N in a molecule. Where water or a CH₃, NH₃ or NH₄ group turns, a measured coupling is an average, and can be far smaller.", "The remaining notes are on the crystal's structure and ground state.", "In a crystal of molecules, the gap in r²SCAN+rVV10 was typically 35 to 45% narrower than by G₀W₀ in our tests.", "With spin–orbit coupling a gap in r²SCAN+rVV10 is usually too narrow, so it needn't be nearer the real one than the gap without."], "caution": "The crystal's structure or ground state is in some doubt; see the notes after the results.", "values": {"sites": {"N1": {"Vzz_1e21_V_per_m2": -6.08, "asymmetry": 0.41, "isotope": "14N", "quadrupole_coupling_size_MHz": 3.0, "highest_NQR_line_MHz": 2.56}, "N2": {"Vzz_1e21_V_per_m2": -6.04, "asymmetry": 0.46, "isotope": "14N", "quadrupole_coupling_size_MHz": 2.99, "highest_NQR_line_MHz": 2.59}, "N3": {"Vzz_1e21_V_per_m2": -6.13, "asymmetry": 0.49, "isotope": "14N", "quadrupole_coupling_size_MHz": 3.03, "highest_NQR_line_MHz": 2.64}, "H1": {"Vzz_1e21_V_per_m2": 2.62, "asymmetry": 0.07, "isotope": "2H", "quadrupole_coupling_size_MHz": 0.181, "highest_NQR_line_MHz": 0.139}, "H2": {"Vzz_1e21_V_per_m2": 2.63, "asymmetry": 0.06, "isotope": "2H", "quadrupole_coupling_size_MHz": 0.182, "highest_NQR_line_MHz": 0.139}, "H3": {"Vzz_1e21_V_per_m2": 2.64, "asymmetry": 0.06, "isotope": "2H", "quadrupole_coupling_size_MHz": 0.182, "highest_NQR_line_MHz": 0.14}, "H4": {"Vzz_1e21_V_per_m2": 2.58, "asymmetry": 0.04, "isotope": "2H", "quadrupole_coupling_size_MHz": 0.179, "highest_NQR_line_MHz": 0.136}, "H5": {"Vzz_1e21_V_per_m2": 2.6, "asymmetry": 0.09, "isotope": "2H", "quadrupole_coupling_size_MHz": 0.18, "highest_NQR_line_MHz": 0.139}, "H6": {"Vzz_1e21_V_per_m2": 2.6, "asymmetry": 0.06, "isotope": "2H", "quadrupole_coupling_size_MHz": 0.18, "highest_NQR_line_MHz": 0.138}, "H7": {"Vzz_1e21_V_per_m2": 3.28, "asymmetry": 0.11, "isotope": "2H", "quadrupole_coupling_size_MHz": 0.227, "highest_NQR_line_MHz": 0.176}, "H8": {"Vzz_1e21_V_per_m2": 2.6, "asymmetry": 0.08, "isotope": "2H", "quadrupole_coupling_size_MHz": 0.18, "highest_NQR_line_MHz": 0.138}, "H9": {"Vzz_1e21_V_per_m2": 3.24, "asymmetry": 0.1, "isotope": "2H", "quadrupole_coupling_size_MHz": 0.224, "highest_NQR_line_MHz": 0.173}, "H10": {"Vzz_1e21_V_per_m2": 2.55, "asymmetry": 0.05, "isotope": "2H", "quadrupole_coupling_size_MHz": 0.176, "highest_NQR_line_MHz": 0.134}, "H11": {"Vzz_1e21_V_per_m2": 3.2, "asymmetry": 0.11, "isotope": "2H", "quadrupole_coupling_size_MHz": 0.221, "highest_NQR_line_MHz": 0.172}, "H12": {"Vzz_1e21_V_per_m2": 2.58, "asymmetry": 0.04, "isotope": "2H", "quadrupole_coupling_size_MHz": 0.178, "highest_NQR_line_MHz": 0.136}, "H13": {"Vzz_1e21_V_per_m2": 2.6, "asymmetry": 0.06, "isotope": "2H", "quadrupole_coupling_size_MHz": 0.18, "highest_NQR_line_MHz": 0.137}, "H14": {"Vzz_1e21_V_per_m2": 2.6, "asymmetry": 0.07, "isotope": "2H", "quadrupole_coupling_size_MHz": 0.18, "highest_NQR_line_MHz": 0.138}, "H15": {"Vzz_1e21_V_per_m2": 2.6, "asymmetry": 0.06, "isotope": "2H", "quadrupole_coupling_size_MHz": 0.18, "highest_NQR_line_MHz": 0.138}, "Re": {"Vzz_1e21_V_per_m2": -5.04, "asymmetry": 0.68, "Vzz_axis": "at 55° to its shortest bond (to C)", "isotope": "187Re", "quadrupole_coupling_size_MHz": 236, "highest_NQR_line_MHz": 65.9}, "C1": {"Vzz_1e21_V_per_m2": 3.23, "asymmetry": 0.3}, "C2": {"Vzz_1e21_V_per_m2": 3.19, "asymmetry": 0.27}, "C3": {"Vzz_1e21_V_per_m2": 3.16, "asymmetry": 0.33}, "C4": {"Vzz_1e21_V_per_m2": 3.39, "asymmetry": 0.28}, "C5": {"Vzz_1e21_V_per_m2": -7.22, "asymmetry": 0.02}, "C6": {"Vzz_1e21_V_per_m2": 3.31, "asymmetry": 0.37}, "C7": {"Vzz_1e21_V_per_m2": -7.16, "asymmetry": 0.01}, "C8": {"Vzz_1e21_V_per_m2": 3.18, "asymmetry": 0.24}, "C9": {"Vzz_1e21_V_per_m2": -7.24, "asymmetry": 0.01}, "P": {"Vzz_1e21_V_per_m2": 0.49, "asymmetry": 0.35}, "O1": {"Vzz_1e21_V_per_m2": -0.78, "asymmetry": 0.52, "isotope": "17O", "quadrupole_coupling_size_MHz": 0.484, "highest_NQR_line_MHz": 0.138}, "O2": {"Vzz_1e21_V_per_m2": 0.69, "asymmetry": 0.73, "isotope": "17O", "quadrupole_coupling_size_MHz": 0.426, "highest_NQR_line_MHz": 0.118}, "O3": {"Vzz_1e21_V_per_m2": -0.73, "asymmetry": 0.62, "isotope": "17O", "quadrupole_coupling_size_MHz": 0.453, "highest_NQR_line_MHz": 0.128}, "F1": {"Vzz_1e21_V_per_m2": 18.4, "asymmetry": 0.04}, "F2": {"Vzz_1e21_V_per_m2": 18.9, "asymmetry": 0.08}, "F3": {"Vzz_1e21_V_per_m2": 18.7, "asymmetry": 0.09}, "F4": {"Vzz_1e21_V_per_m2": 18.7, "asymmetry": 0.1}, "F5": {"Vzz_1e21_V_per_m2": 18.9, "asymmetry": 0.01}, "F6": {"Vzz_1e21_V_per_m2": 19.1, "asymmetry": 0.04}}}, "structure": {"cell": {"a": 8.107, "b": 12.148, "c": 8.188, "beta": 116.43}, "sites": [["N", "2a", 0.0969, 0, 0.2544], ["N", "2a", 0.1633, 0.5021, 0.6162], ["N", "2a", 0.1922, 0.3544, 0.8829], ["H", "2a", 0.0083, 0.2411, 0.9138], ["H", "2a", 0.0179, 0.1334, 0.4942], ["H", "2a", 0.0433, 0.7734, 0.3125], ["H", "2a", 0.057, 0.024, 0.6505], ["H", "2a", 0.0529, 0.3486, 0.496], ["H", "2a", 0.1095, 0.9143, 0.0393], ["H", "2a", 0.1686, 0.0609, 0.2296], ["H", "2a", 0.19, 0.9089, 0.4991], ["H", "2a", 0.2562, 0.5462, 0.5913], ["H", "2a", 0.2724, 0.8682, 0.2567], ["H", "2a", 0.2744, 0.3237, 1.0086], ["H", "2a", 0.2662, 0.2322, 0.7397], ["H", "2a", 0.2708, 0.3767, 0.5102], ["H", "2a", 0.2952, 0.0375, 0.5253], ["H", "2a", 0.4242, 0.3408, 0.836], ["Re", "2a", 0.2022, 0.5356, 0.8971], ["C", "2a", 0.003, 0.3083, 0.8231], ["C", "2a", 0.0229, 0.0439, 0.5091], ["C", "2a", 0.1304, 0.8963, 0.1776], ["C", "2a", 0.1639, 0.9947, 0.4569], ["C", "2a", 0.1867, 0.6919, 0.8686], ["C", "2a", 0.1879, 0.3832, 0.5839], ["C", "2a", 0.2036, 0.5445, 0.1299], ["C", "2a", 0.2778, 0.3211, 0.763], ["C", "2a", 0.4648, 0.5435, 0.0126], ["P", "2a", 0.4751, 0.2225, 0.3675], ["O", "2a", 0.1739, 0.7863, 0.8454], ["O", "2a", 0.1996, 0.5457, 0.2697], ["O", "2a", 0.3755, 0.0449, 0.9171], ["F", "2a", 0.2505, 0.2228, 0.2735], ["F", "2a", 0.3027, 0.7201, 0.5442], ["F", "2a", 0.4671, 0.2357, 0.1672], ["F", "2a", 0.4712, 0.0893, 0.344], ["F", "2a", 0.4765, 0.3541, 0.3873], ["F", "2a", 0.4818, 0.2082, 0.5655]], "relaxed_in": "r²SCAN+rVV10", "starting_structure": "a measured one from the Crystallography Open Database"}, "ground_state": {"method": "r²SCAN+rVV10", "program": "dft", "energy_above_hull_meV_per_atom": 167, "magnetic_order": "none"}, "notes_on_the_results": {"notes": ["By Löwdin's projections, Re's d orbitals hold 5.84 electrons, and dxy + dx²−y² − (dxz + dyz)/2 − dz² is +0.18, with z along the axis of Vzz. These counts move charge from anions to cations, so they compare only between sites with like neighbours, and to about 0.03 electron. A positive imbalance makes Vzz more positive, but uneven p orbitals, which aren't counted, often outweigh it.", "The remaining notes are on the crystal's structure and ground state.", "Its volume ends 5% smaller than in the measured structure from which it began. The calculation leaves out thermal and zero-point expansion.", "The ground state's band edges weren't searched for again with spin–orbit coupling, so its gap with that may be too wide."]}, "run_times": {"this_property": ["r²SCAN+rVV10 single point with electric field gradients (76 atoms, 63 k-points, 800 eV cutoff): 4.8 min on 16 vCPUs (Intel Xeon).", "r²SCAN+rVV10 single point (76 atoms, 63 k-points): 69 s on 16 vCPUs (Intel Xeon).", "Together these used 95 vCPU-minutes."]}}